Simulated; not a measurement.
{"formula": "Mg2MnTa2O8", "space_group": "C2/c", "property": "band gap", "method": {"name": "HSE06, without phonons or spin–orbit coupling, but for the values that name the coupling", "program": "dft", "known_error": "In our tests on 44 magnetic insulators of 3d metals, HSE06 missed the measured gap, mostly an edge of absorption, by 0.7 eV on average, and was usually too wide."}, "notes": ["Excitations within a partly filled d shell can absorb light far below this gap.", "That is with the moments along c, and is only an estimate, since a magnet's band edges may be other states in the two methods.", "Coordinates of k are in the reciprocal axes of the conventional cell.", "The remaining notes are on the crystal's structure and ground state.", "r²SCAN+U can choose the wrong magnetic order, or give one to a crystal that really has none."], "values": {"band_gap_eV": 4.41, "gap_type": "indirect", "valence_top_at": "zone-boundary point k = (1, 0, −0.5)", "conduction_bottom_at": "zone-boundary point k = (0, 0, 0.5)", "least_direct_gap_eV": 4.44, "least_direct_gap_at": "zone-boundary point k = (0, 0, 0.5)", "band_gap_with_spin_orbit_eV": 4.38, "sizes_of_the_largest_moments_within_atomic_spheres_μB": {"Mn": 4.23}}, "structure": {"cell": {"a": 19.24, "b": 5.971, "c": 5.169, "beta": 90.33}, "sites": [["Mg", "8f", 0.2284, 0.1414, 0.2458], ["Mn", "4e", 0, 0.1592, 0.25], ["Ta", "8f", 0.1181, 0.3342, 0.7415], ["O", "8f", 0.0611, 0.126, 0.5934], ["O", "8f", 0.0734, 0.394, 0.0726], ["O", "8f", 0.1876, 0.3954, 0.4541], ["O", "8f", 0.1921, 0.1462, 0.8816]], "relaxed_in": "r²SCAN+U (U = 1.7 eV on Mn)", "starting_structure": "a calculated one from the Materials Project"}, "ground_state": {"method": "r²SCAN+U", "program": "dft", "energy_above_hull_meV_per_atom": 9, "band_gap_eV": 3.44, "band_gap_with_spin_orbit_eV": 3.41, "magnetic_order": "antiferromagnetic"}, "notes_on_the_results": {"notes": ["The gap with spin–orbit coupling is HSE06's, less the 0.03 eV that the coupling takes from the gap in r²SCAN+U on this structure."]}, "run_times": {"this_property": ["HSE06 single point with band energies (26 atoms, 25 k-points, bands at 6 k-points, spin-polarised): 1.9 min on 16 vCPUs (AMD EPYC)."]}}